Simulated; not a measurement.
{"conductor": "Ir (fcc)", "boundary": "Σ5 (210)[001] symmetric tilt boundary", "disorientation_deg": 36.9, "guest": "N", "series": ["The resistance that guests add to the Σ5 (210)[001] symmetric tilt boundary of Ir (fcc)", "The resistance that N adds to conductors' grain boundaries"], "method": "Landauer transmission at zero bias between two semi-infinite perfect crystals, from plane-wave PAW DFT in our DFT code, in r²SCAN, PBEsol, LAK (the meta-GGA of Lebeda, Aschebrock and Kümmel) and PBEsol+SOC (with spin–orbit coupling), all on one structure. The junction's potential comes from a slab of 56 atoms, with about 15 Å or more of each crystal, k-points that span 38 Å or more, a Gaussian smearing of 0.1 eV and no search for lower electronic states. The program then solved that slab again with Fermi–Dirac occupations at 300 K, on k-points that it chose for an error of 1% in the resistance (612 inequivalent ones in r²SCAN, where the table of runs counts the first run's). Each crystal's potential comes from a bulk run of its own. The plane waves fade out smoothly around 570 eV in r²SCAN, 480 eV in PBEsol, 570 eV in LAK and 480 eV in PBEsol+SOC. The conductance per area, G, is averaged over the electrons' energies at 300 K, with the atoms at rest, and is summed over 825 inequivalent k-points in r²SCAN, which the program refined. With G₁ and G₂ the perfect crystals' ballistic conductances, the specific resistance is 1/G − (1/G₁ + 1/G₂)/2, a formula that takes the arriving electrons' directions to be randomised. 1 fΩ m² is 10⁻¹⁵ Ω m². Those sizes and methods are of the cell with 6.05 guests per nm². The clean boundary has the same cutoffs, in its own repeat.", "structure_found_by": "The clean boundary is flat, ordered and at 0 K. 5,099 trials on interatomic potentials, ranked by the learned potential PET-MAD, proposed its forms. r²SCAN relaxed the best in a periodic bicrystal, whose boundaries are about 13 Å apart, and this is the lowest that ended soundly, or the simplest that ties with it. It was then set between two perfect crystals at r²SCAN's lattice, which were held at the offset of that bicrystal's grains, and r²SCAN relaxed the 18 Å between them again, in a slab with about 7 Å or more of each. At 1.21 guests per nm², a learned potential proposed the guest's sites, r²SCAN relaxed 6 of them, and the lowest sound one was taken. Each denser cell starts from that site in a smaller repeat, with no new search, so it needn't be the lowest form at its coverage, and whether it would form wasn't calculated. Every cell was relaxed as a bicrystal with guests at one of its two boundaries, whose grains could part and slide, and then between perfect crystals as the clean one was. The guests are an ordered array, and not a random one. The dilute guest had no moment over 0.1 μB, so no cell has spin.", "tests": "On 15 ordered grain boundaries in 11 conductors, 25 Å of each crystal in the slab changed the resistance by at most 0.5%. Relaxing a region about 10 Å thicker around each of those boundaries changed its resistance by at most 2%. As a second code, SIESTA with TBtrans repeated 200 of our smaller ordered boundaries in PBEsol, on the same structures and by the same formula. Of those, 95 had a guest, and 183 were drawn at random. It gave no result on 2 more. Our DFT code's whole resistance differed from SIESTA's by a median 1.3%, and by at most 20%. In seven null tests, in which the guest was the host's own atom in a shaken supercell, the resistance came within 1.5% of the clean boundary's, and our margin for a real change is twice that. Without the refined run, what the guests add in the main method moved by a median 0.2% of the clean boundary's resistance, and by at most 3%, in 51 cells of 19 cases. A null test at copper's coherent twin was then 3.6% off, so without that run the margin is 7% at a boundary that reflects under a tenth.", "lab_check": "We found no usable measurement of what a known amount of an impurity adds to a boundary's resistance. On elemental metals' clean boundaries this method missed its lab check, as in earlier studies, since real polycrystals resisted up to several times as much.", "the_dilute_site": {"about": "In r²SCAN, PBEsol and RPBE, on r²SCAN's structures, scaled to each method's lattice, at a fixed length and at 0 K. A negative energy favours the boundary over the guest's lowest site in the bulk. In 20 tests, twice the area moved such an energy by about 0.04 eV on average (3 to 6% of the mean size), and by 0.2 eV at most. The lab check above isn't of these energies.", "sort": "an added atom", "distance_from_the_boundary's_plane_A": 0.04, "segregation_energy_eV": {"r²SCAN": -1.22, "PBEsol": -1.41, "RPBE": -1.12}}, "by_coverage": [{"guests_per_nm2": 1.21, "guests'_spacing_along_their_rows_and_between_those_A": [8.6, 9.6], "doubts": ["Some of these results are doubtful; see the notes after them."], "results": {"r²SCAN": {"specific_resistance_fOhm_m2": 0.512, "conductance_per_fOhm_m2": 1.0, "perfect_crystal's_ballistic_conductance_per_fOhm_m2": 2.05, "percent_of_channels_reflected": 51.3, "program's_estimate_of_the_k_sum's_error_in_the_conductance_percent": 0.8}, "PBEsol": {"specific_resistance_fOhm_m2": 0.5, "conductance_per_fOhm_m2": 1.015, "perfect_crystal's_ballistic_conductance_per_fOhm_m2": 2.06, "percent_of_channels_reflected": 50.8, "program's_estimate_of_the_k_sum's_error_in_the_conductance_percent": 0.9}, "LAK": {"specific_resistance_fOhm_m2": 0.545, "conductance_per_fOhm_m2": 0.9614, "perfect_crystal's_ballistic_conductance_per_fOhm_m2": 2.02, "percent_of_channels_reflected": 52.4, "program's_estimate_of_the_k_sum's_error_in_the_conductance_percent": 0.9}, "PBEsol+SOC": {"specific_resistance_fOhm_m2": 0.549, "conductance_per_fOhm_m2": 0.9431, "perfect_crystal's_ballistic_conductance_per_fOhm_m2": 1.95, "percent_of_channels_reflected": 51.8, "program's_estimate_of_the_k_sum's_error_in_the_conductance_percent": 0.9}}, "clean_boundary's_specific_resistance_fOhm_m2": {"r²SCAN": 0.458, "PBEsol": 0.451, "LAK": 0.487, "PBEsol+SOC": 0.499}, "added_resistance_fOhm_m2": {"r²SCAN": 0.055, "PBEsol": 0.049, "LAK": 0.058, "PBEsol+SOC": 0.05}, "added_as_percent_of_the_clean": {"r²SCAN": 12, "PBEsol": 11, "LAK": 12, "PBEsol+SOC": 10}, "agreement": "All 4 methods with a value have it raise the resistance, by 10% to 12%.", "in_r²SCAN": {"guest's_neighbours_within_1.25_times_its_shortest_bonds_A": {"Ir": [1.96, 2.0, 2.07, 2.07, 2.46]}, "widening_over_the_clean_boundary_A": 0.04, "grains'_slide_from_the_start_A": 0.12, "largest_change_in_a_distance_under_3.5_A_from_the_start_A": 0.24, "guest's_Bader_charge_e": -0.9}, "notes_on_the_results": {"doubts": ["In r²SCAN and PBEsol and LAK and PBEsol+SOC this cell or the clean one lacks the second, refined self-consistent run, so their difference is less sure."]}}, {"guests_per_nm2": 3.03, "guests'_spacing_along_their_rows_and_between_those_A": [4.7, 7.0], "doubts": ["Some of these results are doubtful; see the notes after them."], "results": {"r²SCAN": {"specific_resistance_fOhm_m2": 0.636, "conductance_per_fOhm_m2": 0.8893, "perfect_crystal's_ballistic_conductance_per_fOhm_m2": 2.05, "percent_of_channels_reflected": 56.6, "program's_estimate_of_the_k_sum's_error_in_the_conductance_percent": 0.8}, "PBEsol": {"specific_resistance_fOhm_m2": 0.618, "conductance_per_fOhm_m2": 0.9069, "perfect_crystal's_ballistic_conductance_per_fOhm_m2": 2.06, "percent_of_channels_reflected": 56.0, "program's_estimate_of_the_k_sum's_error_in_the_conductance_percent": 0.8}, "LAK": {"specific_resistance_fOhm_m2": 0.674, "conductance_per_fOhm_m2": 0.8553, "perfect_crystal's_ballistic_conductance_per_fOhm_m2": 2.02, "percent_of_channels_reflected": 57.6, "program's_estimate_of_the_k_sum's_error_in_the_conductance_percent": 0.8}, "PBEsol+SOC": {"specific_resistance_fOhm_m2": 0.669, "conductance_per_fOhm_m2": 0.847, "perfect_crystal's_ballistic_conductance_per_fOhm_m2": 1.96, "percent_of_channels_reflected": 56.7, "program's_estimate_of_the_k_sum's_error_in_the_conductance_percent": 0.8}}, "clean_boundary's_specific_resistance_fOhm_m2": {"r²SCAN": 0.458, "PBEsol": 0.451, "LAK": 0.487, "PBEsol+SOC": 0.499}, "added_resistance_fOhm_m2": {"r²SCAN": 0.179, "PBEsol": 0.167, "LAK": 0.186, "PBEsol+SOC": 0.171}, "added_as_percent_of_the_clean": {"r²SCAN": 39, "PBEsol": 37, "LAK": 38, "PBEsol+SOC": 34}, "agreement": "All 4 methods with a value have it raise the resistance, by 34% to 39%.", "in_r²SCAN": {"guest's_neighbours_within_1.25_times_its_shortest_bonds_A": {"Ir": [1.96, 1.98, 2.01, 2.07]}, "widening_over_the_clean_boundary_A": 0.15, "grains'_slide_from_the_start_A": 0.62, "largest_change_in_a_distance_under_3.5_A_from_the_start_A": 0.74, "guest's_Bader_charge_e": -0.86}, "notes_on_the_results": {"doubts": ["From its start at the searched site the grains slid by 0.6 Å, and neighbours' distances changed by up to 0.7 Å. So the boundary has changed its form, and the added resistance includes that.", "In PBEsol+SOC this cell or the clean one lacks the second, refined self-consistent run, so their difference is less sure."]}}, {"guests_per_nm2": 6.05, "guests'_spacing_along_their_rows_and_between_those_A": [3.8, 4.3], "doubts": ["Some of these results are doubtful; see the notes after them."], "results": {"r²SCAN": {"specific_resistance_fOhm_m2": 0.716, "conductance_per_fOhm_m2": 0.8309, "perfect_crystal's_ballistic_conductance_per_fOhm_m2": 2.05, "percent_of_channels_reflected": 59.5, "program's_estimate_of_the_k_sum's_error_in_the_conductance_percent": 0.8}, "PBEsol": {"specific_resistance_fOhm_m2": 0.693, "conductance_per_fOhm_m2": 0.8491, "perfect_crystal's_ballistic_conductance_per_fOhm_m2": 2.07, "percent_of_channels_reflected": 58.9, "program's_estimate_of_the_k_sum's_error_in_the_conductance_percent": 0.8}, "LAK": {"specific_resistance_fOhm_m2": 0.762, "conductance_per_fOhm_m2": 0.7953, "perfect_crystal's_ballistic_conductance_per_fOhm_m2": 2.02, "percent_of_channels_reflected": 60.6, "program's_estimate_of_the_k_sum's_error_in_the_conductance_percent": 0.8}, "PBEsol+SOC": {"specific_resistance_fOhm_m2": 0.739, "conductance_per_fOhm_m2": 0.7999, "perfect_crystal's_ballistic_conductance_per_fOhm_m2": 1.96, "percent_of_channels_reflected": 59.1, "program's_estimate_of_the_k_sum's_error_in_the_conductance_percent": 0.8}}, "clean_boundary's_specific_resistance_fOhm_m2": {"r²SCAN": 0.458, "PBEsol": 0.451, "LAK": 0.487, "PBEsol+SOC": 0.499}, "added_resistance_fOhm_m2": {"r²SCAN": 0.258, "PBEsol": 0.243, "LAK": 0.275, "PBEsol+SOC": 0.241}, "added_as_percent_of_the_clean": {"r²SCAN": 56, "PBEsol": 54, "LAK": 56, "PBEsol+SOC": 48}, "agreement": "All 4 methods with a value have it raise the resistance, by 48% to 56%.", "in_r²SCAN": {"guest's_neighbours_within_1.25_times_its_shortest_bonds_A": {"Ir": [1.94, 1.99, 2.03, 2.07]}, "widening_over_the_clean_boundary_A": 0.16, "grains'_slide_from_the_start_A": 0.3, "largest_change_in_a_distance_under_3.5_A_from_the_start_A": 0.44, "guest's_Bader_charge_e": -0.87}, "notes_on_the_results": {"doubts": ["In the transmission's longer slab r²SCAN leaves a force of 0.11 eV/Å on a relaxed atom."]}}], "the_boundary": {"about": "In r²SCAN, for the clean boundary in the periodic bicrystal. A bond joins atoms within 3.28 Å. An atom is disturbed if its neighbours lie, as a root mean square, over a tenth of the shortest bond from their places in either grain.", "lattice_constants_A": [3.845, 3.845, 3.845], "energy_J_m2": 1.634, "excess_volume_A3_per_A2": 0.4, "repeat's_area_A2": 16.5, "the_boundary's_plane_is": "a mirror", "disturbed_atoms_per_nm2": 30.3, "net_bonds_missing_per_nm2": 18.2, "shortest_distances_A": {"bicrystal": {"Ir–Ir": 2.41}, "bulk": {"Ir–Ir": 2.72}}}, "structure_at_6.05_guests_per_nm2": {"guest's_place_among_the_atoms_between_counted_from_0": 10, "repeat_in_the_plane_A": [[3.845, 0.0, 0.0], [1.9225, 4.2988, 0.0]], "lower_crystal": {"fills_the_heights_below_A": 4.044, "vectors_A": [[-3.845, 0.0, 0.0], [-1.9225, -4.2988, 0.0], [-1.9225, -1.7195, 0.8598]], "atoms_A": [["Ir", 3.845, 1.37, 7.053]]}, "atoms_between_A": [["Ir", 3.844, 2.235, 4.467], ["Ir", 1.927, 0.511, 5.344], ["Ir", 1.924, 3.094, 6.183], ["Ir", 3.843, 1.376, 7.039], ["Ir", 3.849, 3.948, 7.928], ["Ir", 1.913, 2.227, 8.774], ["Ir", 3.831, 0.514, 9.617], ["Ir", 3.848, 3.088, 10.483], ["Ir", 2.009, 1.381, 11.375], ["Ir", 1.896, 3.897, 12.184], ["N", 1.117, 0.998, 13.11], ["Ir", 3.671, 2.413, 13.381], ["Ir", 1.682, 3.681, 14.69], ["Ir", 1.714, 1.112, 15.085], ["Ir", 3.622, 2.873, 16.238], ["Ir", 3.6, 0.311, 17.097], ["Ir", 1.688, 1.987, 17.903], ["Ir", 3.614, 3.731, 18.779], ["Ir", 3.614, 1.159, 19.68], ["Ir", 1.692, 2.87, 20.497], ["Ir", 1.694, 0.295, 21.366], ["Ir", 3.615, 2.021, 22.247]], "upper_crystal": {"fills_the_heights_above_A": 22.656, "vectors_A": [[3.845, 0.0, 0.0], [1.9225, 4.2988, 0.0], [1.9225, 1.7195, 0.8598]], "atoms_A": [["Ir", 1.693, 2.87, 20.507]]}}, "run_times": ["r²SCAN relaxation between two leads, in our DFT code, 2 runs (37 to 38 atoms): 56 to 148 s each on 16 vCPUs (AMD EPYC).", "r²SCAN relaxation of a bicrystal and its third vector, in our DFT code (151 atoms): 39 s on one H200.", "r²SCAN relaxation of a bicrystal and its third vector, in our DFT code (150 atoms): 14 s on one H100.", "r²SCAN relaxation between two leads, in our DFT code, 2 runs (75 to 186 atoms): 25 to 51 s each on one H200.", "transmission in our DFT code, with no result as it passed its time limit, 4 runs: 7,204 s each on one H200.", "r²SCAN transmission in our DFT code, in which at least one calculation stopped for want of memory: 890 s on 32 vCPUs (AMD EPYC).", "r²SCAN transmission in our DFT code, 3 runs (55 to 276 atoms): 196 to 512 s each on one H200.", "PBEsol transmission in our DFT code, in which at least one calculation stopped for want of memory (276 atoms): 963 s on 32 vCPUs (AMD EPYC).", "PBEsol transmission in our DFT code, 3 runs (55 to 276 atoms): 126 to 392 s each on one H200.", "LAK transmission in our DFT code, in which at least one calculation stopped for want of memory: 623 s on 32 vCPUs (AMD EPYC).", "LAK transmission in our DFT code, 4 runs (55 to 276 atoms): 198 to 533 s each on one H200.", "PBEsol+SOC transmission in our DFT code, 5 runs (55 to 276 atoms): 371 to 3,585 s each on one H200.", "r²SCAN relaxation of a bicrystal and its third vector, in our DFT code, 4 runs (30 to 61 atoms): 53 to 318 s each on 16 vCPUs (AMD EPYC).", "PBEsol+SOC transmission in our DFT code, in which at least one calculation stopped for want of memory: 892 s on 32 vCPUs (AMD EPYC).", "r²SCAN transmission in our DFT code (56 atoms): 29,013 s on 32 vCPUs (AMD EPYC).", "PBEsol transmission in our DFT code (56 atoms): 9,857 s on 32 vCPUs (AMD EPYC).", "transmission in our DFT code, with no result as it passed its time limit: 36,004 s on 32 vCPUs (Intel Xeon)."]}